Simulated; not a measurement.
{"formula": "FeIr", "space_group": "Cm", "property": "magnetic ground state among collinear orders", "method": {"name": "r²SCAN", "program": "dft", "known_error": "On metals of V to Ni other than oxides and halides in our tests, it told rightly whether a magnet has a net moment or is an antiferromagnet in 82 of 96, made strong magnets' net moments 14% too large on average, and gave moments to 13 of 22 that have no magnetic order. Its competing phases and elements may have used any of our builds. Put on one zero, their energies agreed within 0.13 meV per atom in nine of ten, but about one magnetic run in fifty ended in another state."}, "notes": ["The moments are spins alone, and a site's is that within a sphere whose radius is about 0.4 of its atom's shortest bond.", "A label such as Fe1 counts that element's sites, in the structure's order.", "The values with spin–orbit coupling rest on a further run, with no atom moved and the spins started along c. All the others leave it out.", "r²SCAN puts the magnetic metals Cr, Fe and Co too low in energy beside many of their compounds, so one that has been made can seem unstable, most of all where that element is among its competing phases.", "Plain r²SCAN's moments in the antiferromagnetic metals that we tested were about right where the measured ones are large, but 1 to 2 μB too high where those are about 2 μB or less. Plain r²SCAN also gives moments, small or large, to many metals that have no magnetic order."], "caution": "Some of these results are doubtful; see the notes after them.", "values": {"magnetic_order": "antiferromagnetic", "kind_of_order_is_decided_in_this_method": true, "net_moment_μB_per_formula_unit": 0.0, "site_moments_μB": {"Fe1": [3.05, -3.05], "Fe2": [3.04, -3.04], "Fe3": [3.1, -3.1], "Ir1": [0.04, -0.04], "Ir2": [0.05, -0.05], "Ir3": [0.08, -0.08]}, "with_spin_orbit": {"sizes_of_spin_moments_μB": {"Fe": 3.05}}, "without_it_on_the_same_k_points": {"sizes_of_spin_moments_μB": {"Fe": 3.07}}, "list_of_orders": [{"order": "spins opposed in none of the Fe2–Fe3 pairs at 2.56 Å, all of the Fe1–Fe2 pairs at 2.77 Å, all of the Fe1–Fe3 pairs at 2.79 Å and none at 3.58 Å", "energy_meV_per_magnetic_atom": -83}, {"order": "spins opposed in none of the Fe2–Fe3 pairs at 2.56 Å, all of the Fe1–Fe2 pairs at 2.77 Å, none of the Fe1–Fe3 pairs at 2.79 Å and none at 3.58 Å", "energy_meV_per_magnetic_atom": -67}, {"order": "the ground state's order (spins opposed in all of the Fe2–Fe3 pairs at 2.56 Å, all of the Fe1–Fe2 pairs at 2.77 Å, all of the Fe1–Fe3 pairs at 2.79 Å and none at 3.58 Å)", "energy_meV_per_magnetic_atom": -51}, {"order": "parallel spins", "energy_meV_per_magnetic_atom": 0}]}, "structure": {"cell": {"a": 9.568, "b": 2.726, "c": 6.351, "beta": 105.94}, "sites": [["Fe", "2a", 0, 0, 0], ["Fe", "2a", 0.0582, 0, 0.6117], ["Fe", "2a", 0.378, 0, 0.2781], ["Ir", "2a", 0.3398, 0, 0.6686], ["Ir", "2a", 0.6525, 0, 0.3316], ["Ir", "2a", 0.7187, 0, 0.9423]], "relaxed_in": "r²SCAN", "starting_structure": "a calculated one from the Alexandria database"}, "ground_state": {"method": "r²SCAN", "program": "dft", "energy_above_hull_meV_per_atom": 109}, "notes_on_the_results": {"notes": ["By their coarse meshes of k-points, the list's energies can be several meV off.", "The crystal lies 109 meV per atom above another structure of this formula, one built by analogy with a form of FeRh, in space group Pm-3m.", "Spins are opposed in all of the Fe1–Fe2 pairs at 2.67 Å and in all of the Fe2–Fe3 pairs at 2.70 Å.", "This is the lowest state found from 26 collinear starts. The list's distances and energies, per Fe, are from rougher runs with fewer k-points, on the structure relaxed from parallel spins. With the two compared states relaxed and with the full k-points, this state lies 105 meV per Fe below parallel spins. The order that is lowest in the list ends 5.8 meV per Fe above this one. The list leaves out further states, from −46 up.", "This order ends lower than in the list, after a relaxation that strains the crystal by up to 2.7% and shifts atoms by up to 0.11 Å."]}}